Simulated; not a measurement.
{"formula": "Sr2TaN3", "space_group": "C2/c", "property": "point defect", "of": {"defect": "N vacancy", "site": ["N", "8f", 0.1714, 0.3373, 0.3745]}, "method": {"name": "HSE06 supercell at one k-point, with the atoms held where r²SCAN left them after a search in PBEsol, and corrected for its size", "program": "VASP 6.6.1, with our DFT code for the band gap and the permittivities, and pydefect 0.10.1 for the correction", "known_error": "Seven anion vacancies' levels were 0.5 eV from measured ones on average."}, "notes": ["The remaining notes are on the crystal's structure and ground state.", "The gap in r²SCAN is typically 20 to 30% too narrow, by our tests."], "caution": "Some of these results are doubtful; see the notes after them.", "structure": {"cell": {"a": 6.014, "b": 11.276, "c": 12.593, "beta": 92.23}, "sites": [["Sr", "8f", 0.2309, 0.116, 0.4234], ["Sr", "8f", 0.2445, 0.2013, 0.8594], ["Ta", "8f", 0.2347, 0.4982, 0.3364], ["N", "4e", 0, 0.5822, 0.25], ["N", "4e", 0, 0.9999, 0.25], ["N", "8f", 0.1714, 0.3373, 0.3745], ["N", "8f", 0.2117, 0.0934, 0.0411]], "relaxed_in": "r²SCAN", "starting_structure": "a measured one from the Crystallography Open Database"}, "values": {"host_band_gap_eV": 3.51, "stable_charges": [2, 1, 0, -1], "further_charges_may_be_stable": true, "transition_levels": [{"charges": "+2/+1", "above_valence_band_eV": 0.94, "below_conduction_band_eV": 2.57}, {"charges": "+1/0", "above_valence_band_eV": 2.66, "below_conduction_band_eV": 0.85}, {"charges": "0/-1", "above_valence_band_eV": 3.16, "below_conduction_band_eV": 0.35}]}, "ground_state": {"method": "r²SCAN", "program": "our DFT code", "energy_above_hull_meV_per_atom": 0, "magnetic_order": "none"}, "notes_on_the_results": {"notes": ["Charges from +3 to −1 were calculated, in a supercell of 72 atoms whose images lie 10.6 Å apart. There, at one mean-value k-point, away from Γ, VASP relaxed eleven defect structures with PBEsol, and then, with r²SCAN, the best at each charge that the defect held. A relaxation stops, often at its first step in the second functional, once it is predicted to gain under 4 meV more in the first or 8 meV in the second, and that gain is counted. One that runs out of steps may have up to 50 meV left. The size correction (after Kumagai and Oba) uses a static permittivity of 12.4 to 15.8 by axis. Of three sites it is on the one that is lowest at a charge of +3, by 1.41 and 1.52 eV in PBEsol. Its other charges were started only there, and on another site its levels may differ. Of the four sites that N has, only three were calculated.", "VASP then ran HSE06 on five of the defect's structures and on the perfect cell, with the atoms held. Those are the states that were stable in r²SCAN or might become so, and the hybrid hasn't tested any other charge. The valence-band top is the perfect cell's highest level, moved by r²SCAN's step from its k-point to the true top, and the gap of 3.5 eV is HSE06's by our DFT code. These values leave out spin–orbit coupling, which hardly changes the ground state's gap.", "As the Fermi level rises through the gap, the defect's charge seems to go from +2 to +1, then 0, then −1. (+2/+1) lies 0.94 eV above the valence-band top and 2.57 eV below the conduction-band bottom. (+1/0) lies 2.66 eV above the valence-band top and 0.85 eV below the conduction-band bottom. (0/−1) lies 3.16 eV above the valence-band top and 0.35 eV below the conduction-band bottom.", "Counting from the valence-band top, the study from r²SCAN's energies, in the same gap, has (+2/+1) at 1.05 eV; (+1/0) at 2.60 eV; (0/−1) at 3.17 eV.", "At a charge of +2, with one unpaired electron and 65% of the atoms' spin on one Ta, its nearest Ta (at first 1.92 Å away) moves by under 0.05 Å on average. At a charge of +1, its nearest Ta (at first 1.92 Å away) moves about 0.05 Å outwards. At a charge of 0, with one unpaired electron and 44% of the atoms' spin on one Ta, its nearest Ta (at first 1.92 Å away) moves about 0.05 Å outwards. At a charge of −1, its nearest Ta (at first 1.92 Å away) moves about 0.05 Å outwards.", "The study in r²SCAN has these doubts, which the hybrid hasn't tested. A separate search, for the crystal's doping limits, found this defect lower, with a formation energy at the valence-band top of 3.88 eV at a charge of −1, 7.07 eV at −2 and 10.79 eV at −3, though perhaps on another site. So a stable charge or a level may be missing or wrong here.", "In the study in r²SCAN, the last electron at a charge of −1 is bound hardly more deeply, if at all, than one that traps itself in the perfect crystal, which gains perhaps 0.22 eV with its self-interaction avoided. So it may belong or pass to the host, and that charge may not be stable. HSE06 often makes so wide a gap too narrow, by a few tenths of an eV or, in the widest, by over 2 eV, so levels may lie further from one edge or both than is given, and one just inside the true gap may be missed.", "The remaining notes are on the crystal's structure and ground state.", "An estimate puts this formula's other structure higher. It rests on a stored DFT result in our DFT code's r²SCAN+rVV10, shifted by a fit to the scale of our DFT code's r²SCAN. Only the shift depends on a structure that a learned potential relaxed."]}, "run_times": {"this_property": ["Our DFT code, r²SCAN single point (24 atoms, 24 k-points): 18 s on 4 vCPUs (AMD EPYC).", "Our DFT code, HSE06 single point with band energies (24 atoms, 24 k-points, bands at 6 k-points): 3.8 min on 16 vCPUs (AMD EPYC).", "Our DFT code, r²SCAN single point with band energies (24 atoms, 50 k-points, bands at 4 k-points): 10 s on 16 vCPUs (AMD EPYC).", "Our DFT code, r²SCAN DFPT Γ-point phonons, permittivity and Born charges with their ground state (24 atoms, 40 k-points, further k-points of its own for the field's response): 67 s on 16 vCPUs (AMD EPYC).", "pydefect, finite-size charge corrections, 16 runs: 2 to 3 s each on 4 vCPUs (AMD EPYC), summing to 39 s.", "Its runs, timed or not, include those on the perfect crystal, and the semilocal search for the defect's structures."]}}